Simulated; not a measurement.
{"formula": "RbNpIrO6", "space_group": "Imma", "property": "refractive index and optical absorption", "method": {"name": "r²SCAN by independent particles, moved to HSE06's gap, without excitons, local fields, phonons or spin–orbit coupling", "program": "dft"}, "notes": ["Optical spectrum by independent particles, in the DFT code with r²SCAN, without excitons, local fields, phonons or spin–orbit coupling. Every transition is moved up by 0.97 eV, which makes the least direct gap 1.11 eV, as in HSE06. That is also its band gap.", "Coordinates of k are in the reciprocal axes of the conventional cell.", "The remaining notes are on the crystal's structure and ground state.", "A partly filled 5f shell has several states in r²SCAN, and a calculation can end in one that is up to 0.1 eV per atom above the lowest, with another gap and another ranking of the magnetic orders.", "The ground state's moments on neptunium are the spins alone, without the orbital moments that spin–orbit coupling brings. The real moments on neptunium, and their order, may be quite different, or they may vanish.", "r²SCAN puts the filled 5f levels of neptunium too high and the empty ones too low, so the real gap may be much wider than r²SCAN's, as it was by 1.5 to 2 eV in our tests of three dioxides.", "The magnetic orders were compared without spin–orbit coupling, which is strong on Ir, and can change which is lowest.", "r²SCAN can choose the wrong magnetic order, or give one to a crystal that really has none."], "caution": "Some of these results are doubtful; see the notes after them.", "structure": {"cell": {"a": 7.16, "b": 7.767, "c": 10.546}, "sites": [["Rb", "4e", 0, 0.25, 0.6168], ["Np", "4a", 0, 0, 0], ["Ir", "4c", 0.25, 0.25, 0.25], ["O", "4e", 0, 0.25, 0.2964], ["O", "4e", 0, 0.25, 0.9232], ["O", "16j", 0.2059, 0.0689, 0.1236]], "relaxed_in": "r²SCAN", "starting_structure": "a calculated one from the Alexandria database"}, "values": {"refractive_index_at_589_nm": null, "onset_of_direct_absorption_at_1_per_μm_eV": null}, "ground_state": {"method": "r²SCAN", "program": "dft", "energy_above_hull_meV_per_atom": 58, "magnetic_order": "antiferromagnetic"}, "notes_on_the_results": {"notes": ["The unshifted direct gap is under 0.15 eV. The dipoles grow as one over that gap, and a shift doesn't shrink them, so the absorption near the edge can be far too high. So none of the figures in these notes is given as a value.", "The transition across r²SCAN's least direct gap, at a point near k = (0, 0.02, 0.34), is weak: its Kane energy 2|p|²/m is 0.07 eV, as a mean over polarisations (0.01 along a, 0.00 along b and 0.19 along c). No transition at that point up to 3.0 eV higher has a mean Kane energy of 1 eV. But absorption is strong just above that gap, from transitions at other k-points, so this one doesn't describe the edge, which is given no Kane energy.", "Averaged over polarisations, absorption reaches 1 per μm (10⁴ cm⁻¹) at 1.11 eV, which is at the band gap of 1.11 eV, and 10 per μm at 1.16 eV. At 589 nm (2.10 eV) it is 35 per μm.", "The polarisations' onsets lie close together: their spread, from where one reaches 1 per μm to where all do, is 0.01 eV.", "Up to 8 eV, the mean ε₂, smoothed by 0.1 eV, has peaks of 30 at 1.6 eV, 7.0 at 3.1 eV and 4.7 at 6.5 eV.", "With the ions held, the mean permittivity is 11.60 in the static limit, for a long-wave index of 3.41 and a birefringence of 1.666. At 589 nm the mean refractive index is 0.77 (0.70 along a, 2.24 along b and 2.04 along c), with a birefringence of 1.535. That photon's energy lies above the direct gap, so the index there is the real part of a complex one, and can change fast with the wavelength. The mean index rises by 0.7693 from 656 to 486 nm, for an Abbe number of -0.3, which doesn't count, since the crystal absorbs at or near those wavelengths.", "Sunlight (AM1.5G) offers 44.0 mA/cm² above the band gap of 1.11 eV, of which a film 500 nm thick on a mirror, with no reflection at its front, absorbs 43.9. With only the radiative loss of a perfect absorber with that gap, the film's efficiency would be 33.2%.", "The shift exceeds the gap that it corrects, so the strength of the absorption near the edge is uncertain. In a magnet one shift for all transitions is crude, and those within an ion's own shell, which colour many such crystals, are missing. Its magnetic order, with its orbitals, has less symmetry than the given structure, and so adds to any difference between polarisations. Domains, or warmth, would average that part out. With Np, spin–orbit coupling could lower the edge by anything from almost nothing to about 1.2 eV, and no value from this spectrum is corrected for that. If p, d or f levels of Np and Ir form a band edge, spin–orbit coupling mixes them, which can brighten a weak or forbidden transition, though not one that parity forbids. r²SCAN misplaces the f levels of Np, so the transitions from or to them are unreliable.", "The order of its spins splits polarisations that the given structure makes alike, so the spread of the onsets is unsure, and the birefringence may owe something to that order.", "HSE06 can hold up moments and open a false gap in a compound of a 4d or 5d metal that is really a metal, as many ruthenates and molybdates are."], "on_the_method": {"known_error": "Our tests don't cover a spectrum that fails its checks."}}, "run_times": {"this_property": ["HSE06 single point with band energies, 2 runs (18 atoms, 3×3×3 k-mesh, spin-polarised): 9.8 min (bands at 12 k-points) and 29 min (bands at 10 k-points) on 16 vCPUs (Intel Xeon).", "PBEsol+U single point, 2 runs (18 atoms, 2×2×2 k-mesh, spin-polarised): 30 to 57 s each on 4 vCPUs (Intel Xeon).", "PBEsol+U search for the lowest filling of the orbitals (18 atoms, 2×2×2 k-mesh, spin-polarised, light settings): 2.5 min on 4 vCPUs (Intel Xeon).", "r²SCAN single point with independent-particle optics, 2 runs (18 atoms, 144 k-points, spin-polarised): 2.5 min (1 k-point for the optics, 56 empty bands) and 89 min (94 empty bands, k·p interpolation between the k-points) on 16 vCPUs (Intel Xeon).", "Together these used 35 vCPU-hours."]}}